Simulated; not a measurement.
{"formula": "CsNiIrBr6", "space_group": "P312", "property": "magnetic ordering temperature, exchange couplings and magnons", "method": {"name": "r²SCAN+U+rVV10 (U = 2.4 eV on Ni) fit to collinear orders' energies, with a classical Monte Carlo", "program": "The DFT code and UppASD 6.0.2", "known_error": "On oxides and fluorides with a U it was mostly too low, and came within a quarter of the measured ordering temperature for 7 of 9 in our first test but only 1 of 11 in a second, where it gave 0.1 to 2 times the measured one, and it was far too high for a ferromagnetic iodide."}, "notes": ["These values belong to the calculated collinear order, which may well not be the real one, and another order would have others.", "The couplings are from the energies of collinear orders, with the relaxed crystal held. 10 runs were made, in cells of up to 36 atoms. The k-meshes have 12 to 32 points.", "The Curie–Weiss temperature is much rougher than an ordering temperature, and can have the wrong sign where couplings compete.", "With the same couplings, quantum spins S would have mean-field and Curie–Weiss temperatures (S + 1)/S times as large as these classical ones.", "With a U the couplings and magnons may still be too strong. Classical spins order too low, which can hide that in the temperature.", "The values leave out spin–orbit coupling.", "The remaining notes are on the crystal's structure and ground state.", "In our tests on five chlorides and bromides, the gap in r²SCAN with a U was up to 1.5 eV too narrow.", "With spin–orbit coupling a gap in r²SCAN+U+rVV10 is usually too narrow, so it needn't be nearer the real one than the gap without.", "r²SCAN+U+rVV10 can choose the wrong magnetic order, or give one to a crystal that really has none."], "caution": "Some of these results are doubtful; see the notes after them.", "values": {"curie_temperature_K": null}, "structure": {"cell": {"a": 6.481, "c": 8.209}, "sites": [["Cs", "1a", 0, 0, 0], ["Ni", "1d", "1/3", "2/3", 0.5], ["Ir", "1f", "2/3", "1/3", 0.5], ["Br", "6l", 0.3622, 0.0071, 0.3271]], "relaxed_in": "r²SCAN+U+rVV10 (U = 2.4 eV on Ni)", "starting_structure": "a calculated one from the Alexandria database"}, "ground_state": {"method": "r²SCAN+U+rVV10", "program": "dft", "energy_above_hull_meV_per_atom": 63, "magnetic_order": "ferromagnetic", "kind_of_order_is_decided_in_this_method": false}, "notes_on_the_results": {"notes": ["The fit is too poor for any of the figures below to be given as a value. Such a misfit comes from couplings of more than two spins, from orbitals that are filled differently in different orders, or from longer couplings than could be fitted.", "They are fitted to E = −Σ J e·e over pairs of unit vectors, so a positive J favours parallel spins. There are 2 couplings, out to 8.2 Å, which take in those of longer bonds. Of the couplings, 1 is too small to tell from none, and taken as none. The fit misses the energies by 0.03 meV per spin, where those energies span 0.15 meV per spin. The spins are Ni 2.0 μB, by the orders' net moments.", "The chief couplings in meV, each with the first atom's number of such neighbours: Ni–Ni +0.03 (6 at 6.48 Å).", "All of one atom's couplings add up to: Ni +0.16 meV.", "In the model this order is stable against every small turn, so no spiral, canting or other order lies lower.", "In a classical Monte Carlo (UppASD) it orders at 0.29 K, against 0.60 K in mean field. In one direction its order has next to no stiffness, since its layers or chains are hardly coupled or since couplings cancel, and a lone layer or chain of such spins never quite orders. So the Monte Carlo's figure is only an estimate: the temperature at which the order spreads across the finite sample that was simulated, or across one of its layers. Whether and where the real crystal orders would depend on its anisotropy and on quantum fluctuations, which are left out. The Curie–Weiss temperature is +0.60 K for these classical spins.", "Magnons, by UppASD's linear spin-wave theory without anisotropy: their band is 0.23 meV wide, and some spins twist almost freely, at least in one direction, so no stiffness is given for the long waves.", "The remaining notes are on the crystal's structure and ground state.", "The magnetic order is undecided, since the lowest states are too close to rank with confidence."]}, "run_times": {"this_property": ["r²SCAN+U+rVV10 single point, 10 runs (spin-polarised): from 12 s (18 atoms, 32 k-points) to 51 s (36 atoms, 12 k-points) on 16 vCPUs, summing to 4.3 min.", "UppASD, classical Heisenberg Monte Carlo temperature scan with the model's ground state and spin waves (1 spin and 3 couplings per cell, supercells of some thousands of spins): 28 s on 16 vCPUs (AMD EPYC).", "Together these used 76 vCPU-minutes."]}}